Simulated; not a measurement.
{"formula": "Y3Pd2Sn3", "space_group": "P-62m", "property": "Bader charges", "method": {"name": "r²SCAN, with Bader's analysis of the density", "program": "our DFT code", "known_error": "In our tests on over 100 crystals, our DFT code's and VASP's mean charges of an element differed by 0.01 e in the median, and by about 0.3 e at most, in perchlorates, where our DFT code's match a calculation with all the electrons."}, "notes": ["A Bader charge is not an oxidation state: in a salt it's usually smaller, and in an alloy it also counts how the atoms share the space.", "Our own script averages the atoms' charges, and gives any maximum of the density on a bond between two like atoms of a non-metal or metalloid to those atoms.", "Electrons between the atoms, as in an electride, count as an atom's unless the density has a maximum there.", "The values leave out spin–orbit coupling."], "caution": "The crystal's structure or ground state is in some doubt; see the notes after the results.", "structure": {"cell": {"a": 7.613, "c": 3.747}, "sites": [["Y", "3f", 0.399, 0, 0], ["Pd", "2d", "1/3", "2/3", 0.5], ["Sn", "3g", 0.7471, 0, 0.5]], "relaxed_in": "r²SCAN", "starting_structure": "a calculated one from the Alexandria database"}, "values": {"mean_charges_e": {"Y": 1.66, "Pd": -1.41, "Sn": -0.72}, "mean_basin_volumes_Å3": {"Y": 15.8, "Pd": 25.0, "Sn": 30.2}}, "ground_state": {"method": "r²SCAN", "program": "our DFT code", "energy_above_hull_meV_per_atom": 77, "magnetic_order": "none"}, "notes_on_the_results": {"notes": ["The remaining notes are on the crystal's structure and ground state.", "Another structure of this formula, one built by analogy with a form of Y₃Pd₂Si₃, in space group Cmcm, lies 70 meV per atom below the crystal."]}, "run_times": {"this_property": ["Our DFT code, r²SCAN single point with Bader charges (8 atoms, 637 k-points): 41 s on 4 vCPUs (Intel Xeon)."]}}